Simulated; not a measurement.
{"formula": "NbV2Pd9", "space_group": "P4/mmm", "property": "electric field gradients and quadrupole couplings", "method": {"name": "r²SCAN", "program": "our DFT code", "known_error": "In our tests on 74 crystals, none a known magnet or with a U, 83 quadrupole couplings lay typically 10% from the measured ones, but small ones can be far off, and in four salts with nearly degenerate d orbitals Fe's Mössbauer splittings were mostly 1.6 to 3 times too large."}, "notes": ["The gradients are for atoms at rest. Vzz is the tensor's principal value of largest size. A coupling is the size of eQVzz/h, for the isotope's tabulated quadrupole moment Q (Stone, IAEA, INDC(NDS)-0833, 2021). A site's number counts its element's sites in the structure's order.", "The gradients are those of the magnetic state, whose order, uneven filling of the orbitals or slight distortion can give a site a gradient or an asymmetry that the structure's symmetry forbids. Where it makes a site's atoms differ, the largest is given. An NQR line leaves out the hyperfine field of that order, which would split it.", "The remaining notes are on the crystal's structure and ground state.", "r²SCAN can give a metal moments that are too large, or that the real one lacks, and can choose the wrong order."], "caution": "Some of these results are doubtful; see the notes after them.", "values": {"sites": {"Nb": {"Vzz_1e21_V_per_m2": -0.85, "asymmetry": 0.0, "Vzz_axis": "along c", "isotope": "93Nb", "quadrupole_coupling_size_MHz": 6.58, "highest_NQR_line_MHz": 1.1}, "V": {"Vzz_1e21_V_per_m2": 2.11, "asymmetry": 0.0, "isotope": "51V", "quadrupole_coupling_size_MHz": 2.65, "highest_NQR_line_MHz": 0.568}, "Pd1": {"Vzz_1e21_V_per_m2": -8.77, "asymmetry": 0.0, "isotope": "105Pd", "quadrupole_coupling_size_MHz": 140, "highest_NQR_line_MHz": 42.0}, "Pd2": {"Vzz_1e21_V_per_m2": -8.78, "asymmetry": 0.11, "isotope": "105Pd", "quadrupole_coupling_size_MHz": 140, "highest_NQR_line_MHz": 41.9}, "Pd3": {"Vzz_1e21_V_per_m2": -6.04, "asymmetry": 0.0, "isotope": "105Pd", "quadrupole_coupling_size_MHz": 96.4, "highest_NQR_line_MHz": 28.9}, "Pd4": {"Vzz_1e21_V_per_m2": -7.16, "asymmetry": 0.12, "isotope": "105Pd", "quadrupole_coupling_size_MHz": 114, "highest_NQR_line_MHz": 34.2}}}, "structure": {"cell": {"a": 3.928, "c": 11.598}, "sites": [["Nb", "1a", 0, 0, 0], ["V", "2g", 0, 0, 0.342], ["Pd", "1c", 0.5, 0.5, 0], ["Pd", "2e", 0, 0.5, 0.5], ["Pd", "2h", 0.5, 0.5, 0.3325], ["Pd", "4i", 0, 0.5, 0.1661]], "relaxed_in": "r²SCAN", "starting_structure": "a calculated one from the Alexandria database"}, "ground_state": {"method": "r²SCAN", "program": "our DFT code", "energy_above_hull_meV_per_atom": 15, "magnetic_order": "ferromagnetic", "kind_of_order_is_decided_in_this_method": false}, "notes_on_the_results": {"notes": ["By Löwdin's projections, Nb's d orbitals hold 4.04 electrons, and dxy + dx²−y² − (dxz + dyz)/2 − dz² is −0.03, with z along the axis of Vzz. These counts move charge from anions to cations, so they compare only between sites with like neighbours, and to about 0.03 electron. A positive imbalance makes Vzz more positive, but uneven p orbitals, which aren't counted, often outweigh it.", "The gradient at Pd1, Pd2, Pd3 and Pd4 is what is left of large parts that cancel. In our repeats of gradients over 0.3 × 10²¹ V/m² that passed our other checks, our DFT code's and VASP's sizes differed by over a quarter at 3 of 36 sites of Pd and 12 of 55 of Pt.", "At V, Pd1, Pd2, Pd3 and Pd4, a coarser mesh of k-points may change the gradient by up to a quarter, or by 0.04 × 10²¹ V/m² where it is small.", "The remaining notes are on the crystal's structure and ground state.", "The magnetic order is undecided, since the lowest states are too close to rank with confidence."]}, "run_times": {"this_property": ["Our DFT code, r²SCAN single point with electric field gradients, 2 runs (12 atoms, spin-polarised): 25 s (486 k-points) and 47 s (1,024 k-points) on 16 vCPUs (AMD EPYC).", "Our DFT code, r²SCAN single point (12 atoms, 486 k-points, spin-polarised): 47 s on 16 vCPUs (AMD EPYC).", "Together these used 32 vCPU-minutes."]}}